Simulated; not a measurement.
{"formula": "Y4AlSe3", "space_group": "Cmmm", "property": "plasma frequency and Fermi velocity", "method": {"name": "r²SCAN+rVV10", "program": "The DFT code and BoltzTraP2 26.3.1", "known_error": "In our tests on 28 metals, its plasma frequencies missed the measured ones by 13% in the median and were mostly too high, most of all in the magnets Fe and FeSn, at 1.7 and 2.6 times the measured."}, "notes": ["BoltzTraP2 interpolated the bands from 1233 irreducible k-points. The sums over the Fermi surface are at 300 K, without spin–orbit coupling. The plasma frequency is Drude's, unscreened. All electrons are taken to have one mean free path λ, which isn't calculated. Correlations that make electrons heavier are left out."], "caution": "The crystal's structure or ground state is in some doubt; see the notes after the results.", "structure": {"cell": {"a": 8.434, "b": 11.699, "c": 3.996}, "sites": [["Y", "4g", 0.2506, 0, 0], ["Y", "4j", 0, 0.2547, 0.5], ["Al", "2c", 0.5, 0, 0.5], ["Se", "2d", 0, 0, 0.5], ["Se", "4e", 0.25, 0.25, 0]], "relaxed_in": "r²SCAN+rVV10", "starting_structure": "a calculated one from the Alexandria database"}, "values": {"plasma_frequency_eV": 3.57, "rms_fermi_velocity_1e5_m_per_s": 5.8, "resistivity_times_mean_free_path_1e-16_ohm_m2": 24.0, "lowest_plasma_frequency_eV": 3.28, "highest_plasma_frequency_eV": 4.05, "resistivity_times_mean_free_path_along_best_axis_1e-16_ohm_m2": 20.7, "resistivity_times_mean_free_path_along_worst_axis_1e-16_ohm_m2": 26.9}, "ground_state": {"method": "r²SCAN+rVV10", "program": "dft", "energy_above_hull_meV_per_atom": 40, "magnetic_order": "none"}, "notes_on_the_results": {"notes": ["The plasma frequency is 4.05 eV along b, 3.31 along a and 3.28 along c, with a root mean square of 3.57. On their own k-mesh, these sums have 0.36 states per eV and atom at the Fermi level.", "The resistivity times λ is 20.7 × 10⁻¹⁶ Ω m² along b, 25.2 along c and 26.9 along a, with a harmonic mean of 24.0.", "The remaining notes are on the crystal's structure and ground state.", "Another structure of this formula, one from OQMD in space group Pm-3m, lies 22 meV per atom below the crystal."]}, "run_times": {"this_property": ["r²SCAN+rVV10 single point with band energies, 7 runs (8 atoms, 240 k-points): from 6 s (bands at 180 k-points) to 20 s (bands at 1,233 k-points) on 16 vCPUs (AMD EPYC), summing to 85 s.", "BoltzTraP2, band interpolation and Boltzmann transport, 4 runs (8 atoms): from 4 s (4 bands, 74 irreducible k-points) to 7 s (5 bands, 1,233 irreducible k-points) on 4 vCPUs (AMD EPYC), summing to 19 s.", "Together these used 24 vCPU-minutes."]}}